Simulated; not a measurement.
{"formula": "NaBa3IrO6", "space_group": "R-3c", "property": "band gap", "method": {"name": "HSE06, without phonons or spin–orbit coupling", "program": "dft", "known_error": "In our one test on a magnet of a 4d or 5d metal HSE06's gap was about 2 eV wider than the measured one, and in 44 magnetic insulators of 3d metals it missed by 0.7 eV on average."}, "notes": ["Whether the gap is direct is judged in the zone of the magnetic cell, which is 4 times as large as the crystal's primitive cell and folds its bands.", "Spin–orbit coupling, which is left out, may change this gap.", "An atomic sphere holds only a third to three quarters of a 4d or 5d ion's spin.", "The remaining notes are on the crystal's structure and ground state.", "The magnetic orders were compared without spin–orbit coupling, which is strong on Ir, and can change which is lowest.", "r²SCAN can choose the wrong magnetic order, or give one to a crystal that really has none."], "caution": "Some of these results are doubtful; see the notes after them.", "values": {"band_gap_eV": 1.46, "gap_type": "indirect, but nearly direct", "least_direct_gap_eV": 1.49, "band_gap_with_spin_orbit_eV": null, "sizes_of_the_largest_moments_within_atomic_spheres_μB": {"Ir": 0.9, "O": 0.18}}, "structure": {"cell": {"a": 10.143, "c": 11.9}, "sites": [["Na", "6a", 0, 0, 0.25], ["Ba", "18e", 0.3562, 0, 0.25], ["Ir", "6b", 0, 0, 0], ["O", "36f", 0.0169, 0.167, 0.4008]], "relaxed_in": "r²SCAN", "starting_structure": "a measured one from the Crystallography Open Database"}, "ground_state": {"method": "r²SCAN", "program": "dft", "energy_above_hull_meV_per_atom": 0, "band_gap_eV": 0.28, "band_gap_with_spin_orbit_eV": 0.27, "magnetic_order": "antiferromagnetic"}, "notes_on_the_results": {"notes": ["HSE06 can hold up moments and open a false gap in a compound of a 4d or 5d metal that is really a metal, as many ruthenates and molybdates are.", "HSE06 with spin–orbit coupling isn't set up here for magnets. The change that the coupling makes in r²SCAN would leave a gap of 1.44 eV, but what it does to this partly filled shell there needn't hold in HSE06.", "The remaining notes are on the crystal's structure and ground state.", "In its magnetic order, a distortion strains the crystal by up to 0.8% and shifts atoms by up to 0.05 Å, which is averaged out in the structure that is given.", "The ground state's band edges weren't searched for again with spin–orbit coupling, so its gap with that may be too wide.", "By the formula's charges, its Ir has four 5d electrons, and in an octahedron spin–orbit coupling usually leaves such an ion with no moment (J = 0). So the real crystal may well have no moments on Ir, and no order of them. In our tests K₂OsBr₆ and Ba₂YIrO₆ kept their moments even with the coupling, though both are really non-magnetic (Warzanowski et al., doi:10.1103/PhysRevB.108.125120, 2023; and Hammerath et al., arXiv:1707.06027, 2017)."]}, "run_times": {"this_property": ["HSE06 single point with band energies, 2 runs (88 atoms, 4 k-points, spin-polarised): 3.4 min (bands at 2 k-points) and 7.0 min (bands at 7 k-points) on 32 vCPUs (AMD EPYC)."]}}